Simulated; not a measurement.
{"formula": "In2O3", "space_group": "Ia-3", "property": "the elastic constants, and the bulk, shear and Young's moduli", "method": {"name": "small strains, starting from the crystal as relaxed in revPBE", "program": "our DFT code", "run_in": "revPBE", "as_run": ["Our DFT code strained the relaxed crystal, in revPBE."], "in_general": "The cell is strained slightly along each independent direction, its atoms are relaxed, and the elastic constants are read from the stresses, in the ground state's own method and magnetic order. The moduli are Hill's means for a dense polycrystal at 0 K. They say how a perfect crystal gives at first, and nothing of when it yields or breaks. Our DFT code, VASP or ABINIT gives the forces and stresses, and our own scripts fit the constants to them. Outside our DFT code they also relax the atoms, and they correct VASP's stress for its cutoff."}, "notes": ["Our DFT code strained the relaxed crystal, in revPBE."], "values": {"bulk_modulus_in_GPa": 134, "shear_modulus_in_GPa": 55, "Young's_modulus_in_GPa": 145}, "structure": {"cell": {"a": 10.355}, "sites": [["In", "8a", 0, 0, 0], ["In", "24d", 0.2842, 0, 0.25], ["O", "48e", 0.0952, 0.1394, 0.6329]], "relaxed_in": "revPBE", "starting_structure": "a measured one from the Crystallography Open Database"}, "notes_on_the_results": {"notes": ["Elastic constants in GPa (atoms relaxed under strains of about 1%): C₁₁ = 211, C₁₂ = 95.3, C₄₄ = 53.3.", "A polycrystal, by Hill's mean: bulk modulus 134 GPa, shear modulus 55.1 GPa, Young's modulus 145 GPa, Poisson's ratio 0.32."]}, "run_times": {"this_calculation": ["Our DFT code, revPBE relaxation in a fixed cell for the elastic constants, 3 runs (40 atoms, 5×5×5 k-mesh): from 18 s (3 steps) to 2.2 min (4 steps) on 16 vCPUs, summing to 4.7 min."]}}